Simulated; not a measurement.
{"formula": "VCo5Ni6", "space_group": "Immm", "property": "electric field gradients and quadrupole couplings", "method": {"name": "r²SCAN", "program": "our DFT code", "known_error": "In our tests on 74 crystals, none a known magnet or with a U, 83 quadrupole couplings lay typically 10% from the measured ones, but small ones can be far off, and in four salts with nearly degenerate d orbitals Fe's Mössbauer splittings were mostly 1.6 to 3 times too large."}, "notes": ["The gradients are for atoms at rest. Vzz is the tensor's principal value of largest size. A coupling is the size of eQVzz/h, for the isotope's tabulated quadrupole moment Q (Stone, IAEA, INDC(NDS)-0833, 2021). A site's number counts its element's sites in the structure's order.", "The gradients are those of the magnetic state, whose order, uneven filling of the orbitals or slight distortion can give a site a gradient or an asymmetry that the structure's symmetry forbids. Where it makes a site's atoms differ, the largest is given. An NQR line leaves out the hyperfine field of that order, which would split it.", "The remaining notes are on the crystal's structure and ground state.", "r²SCAN puts the magnetic metals Cr, Fe and Co too low in energy beside many of their compounds, so one that has been made can seem unstable, most of all where that element is among its competing phases.", "r²SCAN can give a metal moments that are too large, or that the real one lacks, and can choose the wrong order."], "caution": "Some of these results are doubtful; see the notes after them.", "structure": {"cell": {"a": 3.381, "b": 7.243, "c": 10.58}, "sites": [["V", "2a", 0, 0, 0], ["Co", "2d", 0.5, 0, 0.5], ["Co", "4i", 0, 0, 0.3358], ["Co", "4j", 0.5, 0, 0.1686], ["Ni", "4h", 0, 0.2504, 0.5], ["Ni", "8l", 0, 0.2496, 0.1673]], "relaxed_in": "r²SCAN", "starting_structure": "a calculated one from the Alexandria database"}, "values": {"sites": {"V": {"Vzz_1e21_V_per_m2": -0.42, "asymmetry": 0.48, "Vzz_axis": "along a", "isotope": "51V", "quadrupole_coupling_size_MHz": 0.531, "highest_NQR_line_MHz": 0.111}, "Co1": {"Vzz_1e21_V_per_m2": -2.94, "asymmetry": 0.5, "isotope": "59Co", "quadrupole_coupling_size_MHz": 29.9, "highest_NQR_line_MHz": 6.23}, "Co2": {"Vzz_1e21_V_per_m2": 3.48, "asymmetry": 0.65, "isotope": "59Co", "quadrupole_coupling_size_MHz": 35.3, "highest_NQR_line_MHz": 7.23}, "Co3": {"Vzz_1e21_V_per_m2": -4.42, "asymmetry": 0.36, "isotope": "59Co", "quadrupole_coupling_size_MHz": 44.9, "highest_NQR_line_MHz": 9.49}, "Ni1": {"Vzz_1e21_V_per_m2": 1.43, "asymmetry": 0.6, "isotope": "61Ni", "quadrupole_coupling_size_MHz": 5.59, "highest_NQR_line_MHz": 2.96}, "Ni2": {"Vzz_1e21_V_per_m2": -1.18, "asymmetry": 0.65, "isotope": "61Ni", "quadrupole_coupling_size_MHz": 4.62, "highest_NQR_line_MHz": 2.47}}}, "ground_state": {"method": "r²SCAN", "program": "our DFT code", "energy_above_hull_meV_per_atom": 49, "magnetic_order": "ferrimagnetic"}, "notes_on_the_results": {"notes": ["By Löwdin's projections, V's d orbitals hold 3.99 electrons, and dxy + dx²−y² − (dxz + dyz)/2 − dz² is −0.02, with z along the axis of Vzz. These counts move charge from anions to cations, so they compare only between sites with like neighbours, and to about 0.03 electron. A positive imbalance makes Vzz more positive, but uneven p orbitals, which aren't counted, often outweigh it.", "The gradient at Ni1 and Ni2 is less sure than the known error says. In our repeats of gradients over 0.3 × 10²¹ V/m² that passed our other checks, our DFT code's and VASP's sizes differed by over a quarter at 17 of 48 sites of Ni and 12 of 44 of Ir, against 4% of all others.", "At Co1, Co2, Co3, Ni1 and Ni2, a coarser mesh of k-points may change the gradient by up to a quarter, or by 0.04 × 10²¹ V/m² where it is small."]}, "run_times": {"this_property": ["Our DFT code, r²SCAN single point with electric field gradients, 2 runs (12 atoms, spin-polarised): 41 s (675 k-points) and 75 s (1,500 k-points) on 16 vCPUs (AMD EPYC).", "Our DFT code, r²SCAN single point (12 atoms, 675 k-points, spin-polarised): 81 s on 16 vCPUs (Intel Xeon).", "Together these used 53 vCPU-minutes."]}}